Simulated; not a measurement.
{"formula": "Na6H5Cl", "space_group": "C2/m", "property": "electric field gradients and quadrupole couplings", "method": {"name": "r²SCAN", "program": "dft", "known_error": "In our tests on 74 crystals, 83 quadrupole couplings of various elements lay typically 10% from the measured ones, and within 25% four times in five, though small ones can be far off."}, "notes": ["The gradients are for atoms at rest. Vzz is the tensor's principal value of largest size. A coupling is the size of eQVzz/h, for the isotope's tabulated quadrupole moment Q (Stone, IAEA, INDC(NDS)-0833, 2021). A site's number counts its element's sites in the structure's order.", "Our tests had no ²H.", "The remaining notes are on the crystal's structure and ground state.", "The gap in r²SCAN is typically 20 to 30% too narrow, by our tests."], "caution": "Some of these results are doubtful; see the notes after them.", "structure": {"cell": {"a": 6.123, "b": 10.636, "c": 6.092, "beta": 109.39}, "sites": [["Na", "4i", 0.2319, 0, 0.769], ["Na", "8j", 0.2332, 0.18, 0.2448], ["H", "2a", 0, 0, 0], ["H", "4g", 0, 0.3301, 0], ["H", "4h", 0, 0.1669, 0.5], ["Cl", "2d", 0, 0.5, 0.5]], "relaxed_in": "r²SCAN", "starting_structure": "a calculated one from the Alexandria database"}, "values": {"sites": {"Na1": {"Vzz_1e21_V_per_m2": -0.66, "asymmetry": 0.05, "isotope": "23Na", "quadrupole_coupling_size_MHz": 1.66, "highest_NQR_line_MHz": 0.828}, "Na2": {"Vzz_1e21_V_per_m2": -0.59, "asymmetry": 0.11, "isotope": "23Na", "quadrupole_coupling_size_MHz": 1.49, "highest_NQR_line_MHz": 0.745}, "H1": {"Vzz_1e21_V_per_m2": 0.105, "asymmetry": 0.29, "isotope": "2H", "quadrupole_coupling_size_MHz": 0.0073, "highest_NQR_line_MHz": 0.006}, "H2": {"Vzz_1e21_V_per_m2": -0.05, "asymmetry": 0.25, "isotope": "2H", "quadrupole_coupling_size_MHz": 0.0035, "highest_NQR_line_MHz": 0.0028}, "H3": {"Vzz_1e21_V_per_m2": 0.02, "asymmetry": 0.82, "isotope": "2H", "quadrupole_coupling_size_MHz": 0.0014, "highest_NQR_line_MHz": 0.0013}, "Cl": {"Vzz_1e21_V_per_m2": -0.24, "asymmetry": 0.02, "Vzz_axis": "at 46° to its shortest bond (to Na)", "isotope": "35Cl", "quadrupole_coupling_size_MHz": 0.48, "highest_NQR_line_MHz": 0.24}}}, "ground_state": {"method": "r²SCAN", "program": "dft", "energy_above_hull_meV_per_atom": 30, "magnetic_order": "none"}, "notes_on_the_results": {"notes": ["By Löwdin's projections, Cl's p orbital along the axis of Vzz holds 1.93 electrons, and the two across it 1.93 each on average. These counts move charge from anions to cations, so they compare only between sites with like neighbours, and to about 0.03 electron. In our tests an imbalance of under 0.2 electron followed the gradient poorly.", "Where the asymmetry is near 1, Vzz's sign and axis say little."]}, "run_times": {"this_property": ["r²SCAN single point with electric field gradients (12 atoms, 6×6×6 k-mesh): 15 s on 4 vCPUs (Intel Xeon).", "r²SCAN single point (12 atoms, 6×6×6 k-mesh): 26 s on 4 vCPUs (Intel Xeon).", "Together these used 2.7 vCPU-minutes."]}}